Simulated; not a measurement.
{"formula": "TaNbMoMn", "space_group": "F-43m", "property": "relaxed structure and formation energy", "method": {"name": "r²SCAN", "program": "dft", "known_error": "On magnetic metals in our tests, it missed measured formation enthalpies by 0.08 eV per atom and volumes by 2% on average. Its competing phases and elements may have used any of our builds. Put on one zero, their energies agreed within 0.13 meV per atom in nine of ten, but about one magnetic run in fifty ended in another state."}, "notes": ["A learned potential took the relaxation's first steps, and DFT finished it. No distortion of lower symmetry was looked for, except any that an order of spins or orbitals brings, so the crystal may be unstable against one.", "The values with spin–orbit coupling rest on a further run, with no atom moved and the spins started along c. All the others leave it out.", "The hull is built from a list of measured and predicted phases of these elements, in the same method. Most of those were relaxed by a learned potential and then loosely by DFT, which in a few left the potential's cell as it was.", "In our tests the cohesive energies of 22 transition metals missed by 0.4 eV per atom on average, and a compound carries its elements' errors in proportion.", "The states at the Fermi level are averaged over about 0.1 eV.", "Our list of phases has no other structure of this formula, so none was compared.", "r²SCAN can give a metal moments that are too large, or that the real one lacks, and can choose the wrong order."], "structure": {"cell": {"a": 6.293}, "sites": [["Ta", "4a", 0, 0, 0], ["Nb", "4b", 0.5, 0.5, 0.5], ["Mo", "4c", 0.25, 0.25, 0.25], ["Mn", "4d", 0.75, 0.75, 0.75]], "relaxed_in": "r²SCAN", "before_relaxation": {"source": "a calculated one from the Alexandria database", "space_group": "F-43m", "cell": {"a": 6.314}, "sites": [["Ta", "4a", 0, 0, 0], ["Nb", "4b", 0.5, 0.5, 0.5], ["Mo", "4c", 0.25, 0.25, 0.25], ["Mn", "4d", 0.75, 0.75, 0.75]]}}, "values": {"formation_energy_eV_per_atom": -0.058, "energy_above_hull_meV_per_atom": 73, "cohesive_energy_eV_per_atom": 5.87, "band_gap_eV": 0.0, "states_at_fermi_level_per_eV_per_atom": 0.36, "unenhanced_sommerfeld_coefficient_mJ_per_K2_per_mol_of_atoms": 0.85, "density_g_per_cm3": 11.32, "volume_Å3_per_atom": 15.58, "magnetic_order": "ferromagnetic", "kind_of_order_is_decided_in_this_method": true, "net_moment_μB_per_formula_unit": 0.64, "formation_energy_with_spin_orbit_eV_per_atom": -0.062, "band_gap_with_spin_orbit_eV": 0.0, "states_at_fermi_level_with_spin_orbit_per_eV_per_atom": 0.38, "dimensions_of_bonding": 3, "is_polar": false, "nearest_neighbours_Å": {"Nb–Mn": 2.73, "Nb–Mo": 2.73, "Ta–Mo": 2.73}, "neighbours": {"Ta": "4 Mo at 2.73 Å, 4 Mn at 2.73 Å and 6 Nb at 3.15 Å", "Nb": "4 Mo at 2.73 Å, 4 Mn at 2.73 Å and 6 Ta at 3.15 Å", "Mo": "4 Ta at 2.73 Å, 4 Nb at 2.73 Å and 6 Mn at 3.15 Å", "Mn": "4 Nb at 2.73 Å, 4 Ta at 2.73 Å and 6 Mo at 3.15 Å"}, "lowest_mixture_of_other_formulas": [{"formula": "TaMn", "space_group": "Pm-3m", "share_of_atoms": 0.5, "formation_energy_eV_per_atom": -0.131, "structure_is_by_analogy": true}, {"formula": "NbMo", "space_group": "Pm-3m", "share_of_atoms": 0.5, "formation_energy_eV_per_atom": -0.13, "structure_is_from": "OQMD"}], "energy_above_that_mixture_meV_per_atom": 73}, "notes_on_the_results": {"notes": ["The formation energy is relative to bcc Ta, bcc Nb, bcc Mo and antiferromagnetic δ-Mn (lower in r²SCAN than its usual form)."]}, "run_times": {"relaxation_and_ground_state": ["The learned potential PET-OMat, first guess at the structure, which DFT may not use (4 atoms): 9 s on 4 vCPUs (AMD EPYC).", "r²SCAN single point, 5 runs (spin-polarised): from 8 s (4 atoms, 8×8×8 k-mesh, light settings) to 40 s (8 atoms, 256 k-points, light settings) on 4 vCPUs (AMD EPYC), summing to 81 s.", "r²SCAN relaxation, 2 runs (4 atoms, spin-polarised): 8 s (9×9×9 k-mesh, 4 steps) and 10 s (8×8×8 k-mesh, 6 steps) on 4 vCPUs (AMD EPYC).", "r²SCAN relaxation, 3 runs (spin-polarised): from 10 s (4 atoms, 15×15×15 k-mesh, 5 steps) to 23 s (8 atoms, 256 k-points, 10 steps) on 16 vCPUs (AMD EPYC), summing to 47 s.", "r²SCAN single point, 9 runs: from 3 s (4 atoms, 8×8×8 k-mesh, light settings) to 85 s (8 atoms, 720 k-points, spin-polarised) on 4 vCPUs, summing to 4.6 min.", "r²SCAN relaxation, with its SCF unconverged (8 atoms, 720 k-points, spin-polarised, 3 steps): 6.0 min on 16 vCPUs (AMD EPYC).", "r²SCAN relaxation (8 atoms, 720 k-points, spin-polarised, 4 steps): 6.1 min on 16 vCPUs (AMD EPYC).", "r²SCAN single point with band energies (4 atoms, 15×15×15 k-mesh, bands at 132 k-points, spin-polarised): 15 s on 4 vCPUs (AMD EPYC).", "r²SCAN single point with density of states (4 atoms, 13×13×13 k-mesh, spin-polarised): 16 s on 4 vCPUs (AMD EPYC).", "r²SCAN+SOC single point with density of states (4 atoms, 13×13×13 k-mesh): 33 s on 16 vCPUs (AMD EPYC).", "Together these used 4.0 vCPU-hours."]}}